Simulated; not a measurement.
{"formula": "TaNi9Sn2", "space_group": "P4/mmm", "property": "plasma frequency and Fermi velocity", "method": {"name": "r²SCAN", "program": "The DFT code and BoltzTraP2 26.3.1", "known_error": "In our tests on 28 metals, its plasma frequencies missed the measured ones by 13% in the median and were mostly too high, most of all in the magnets Fe and FeSn, at 1.7 and 2.6 times the measured."}, "notes": ["BoltzTraP2 interpolated the bands from 860 irreducible k-points. The sums over the Fermi surface are at 300 K, without spin–orbit coupling. The plasma frequency is Drude's, unscreened. All electrons are taken to have one mean free path λ, which isn't calculated. Correlations that make electrons heavier are left out."], "structure": {"cell": {"a": 3.674, "c": 10.986}, "sites": [["Ta", "1a", 0, 0, 0], ["Ni", "1c", 0.5, 0.5, 0], ["Ni", "2e", 0, 0.5, 0.5], ["Ni", "2h", 0.5, 0.5, 0.3303], ["Ni", "4i", 0, 0.5, 0.1598], ["Sn", "2g", 0, 0, 0.333]], "relaxed_in": "r²SCAN", "starting_structure": "a calculated one from the Alexandria database"}, "values": {"plasma_frequency_eV": 2.02, "rms_fermi_velocity_1e5_m_per_s": 2.42, "resistivity_times_mean_free_path_1e-16_ohm_m2": 30.9, "lowest_plasma_frequency_eV": 1.23, "highest_plasma_frequency_eV": 2.31, "resistivity_times_mean_free_path_along_best_axis_1e-16_ohm_m2": 24.3, "resistivity_times_mean_free_path_along_worst_axis_1e-16_ohm_m2": 68.4}, "ground_state": {"method": "r²SCAN", "program": "dft", "energy_above_hull_meV_per_atom": 0, "magnetic_order": "none"}, "notes_on_the_results": {"notes": ["The plasma frequency is 2.31 eV in the ab plane and 1.23 along c, with a root mean square of 2.02. On their own k-mesh, these sums have 0.33 states per eV and atom at the Fermi level.", "The resistivity times λ is 24.3 × 10⁻¹⁶ Ω m² in the ab plane and 68.4 along c, with a harmonic mean of 30.9."]}, "run_times": {"this_property": ["r²SCAN single point with band energies (12 atoms, 288 k-points, bands at 60 k-points): 20 s on 4 vCPUs (AMD EPYC).", "r²SCAN single point with band energies, 7 runs (12 atoms, 288 k-points): from 10 s (bands at 140 k-points) to 21 s (bands at 355 k-points) on 16 vCPUs (AMD EPYC), summing to 2.0 min.", "BoltzTraP2, band interpolation and Boltzmann transport, 4 runs (12 atoms, 9 bands): from 5 s (60 irreducible k-points) to 8 s (860 irreducible k-points) on 4 vCPUs (AMD EPYC), summing to 23 s.", "Together these used 36 vCPU-minutes."]}}